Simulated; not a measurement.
{"formula": "Ni2Pd3Au", "space_group": "P4/mmm", "property": "magnetic moments under pressure", "method": {"name": "r²SCAN, from cells of slightly less and more volume with the shape and atoms relaxed, at 0 K", "program": "dft", "known_error": "In our tests of r²SCAN on three strongly magnetic metals, the net moment's fall with pressure was within 12% of the measured one in two of them, but three times too small in YFe₂, and in 29 crystals whose d ln m/d ln V was 1 or more, another meta-GGA found no magnetic order in half, and typically differed by a factor of two in the rest."}, "notes": ["The values leave out spin–orbit coupling.", "The remaining notes are on the crystal's structure and ground state.", "r²SCAN can give a metal moments that are too large, or that the real one lacks, and can choose the wrong order."], "caution": "Some of these results are doubtful; see the notes after them.", "structure": {"cell": {"a": 2.773, "c": 10.941}, "sites": [["Ni", "2g", 0, 0, 0.1562], ["Pd", "1c", 0.5, 0.5, 0], ["Pd", "2h", 0.5, 0.5, 0.3079], ["Au", "1b", 0, 0, 0.5]], "relaxed_in": "r²SCAN", "starting_structure": "a calculated one from the Alexandria database"}, "values": {"log_moment_slope_with_log_volume": 0.41, "hydrostatic_bulk_modulus_GPa": 180}, "ground_state": {"method": "r²SCAN", "program": "dft", "energy_above_hull_meV_per_atom": 39, "magnetic_order": "ferromagnetic", "kind_of_order_is_decided_in_this_method": false}, "notes_on_the_results": {"notes": ["With 2% less and more volume (steps of 0.02 in ln V), and the shape and atoms relaxed, in the same magnetic order, the pressure changes by +3.80 and −3.41 GPa, which is a bulk modulus of 180 GPa. Each 1% of volume changes a by 0.32% and c by 0.35%.", "The integral of the spin density's size, which is 0.52 μB per atom, changes by −0.82% when squeezed and by +0.80% when stretched, so d ln m/d ln V is 0.41. The net moment changes by −0.016 and +0.016 μB per formula unit.", "Its elastic constants didn't settle whether the structure is mechanically stable, and these results are for it with its symmetry kept.", "The remaining notes are on the crystal's structure and ground state.", "The magnetic order is undecided, since the lowest states are too close to rank with confidence."]}, "run_times": {"this_property": ["r²SCAN relaxation in a fixed cell, 5 runs (6 atoms, 972 k-points, spin-polarised): from 9 s (1 step) to 13 s (3 steps) on 16 vCPUs (AMD EPYC), summing to 58 s."]}}